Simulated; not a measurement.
{"step": "SiH4* + F* → SiH3* + HF*", "face": "Mo(111)", "about": "Part of a network of reactions for the thermal atomic layer deposition of Mo on itself. The slab was cut from the crystal at rev-vdW-DF2's lattice (a = 3.149 Å), and is 9.7 Å thick, with its lowest 50% of atoms held. In rev-vdW-DF2 its surface energy is 8% above that of the lowest face that was tried, (110). In rev-vdW-DF2's tests of this slab with Cl, CO and an adatom, a finer k-mesh than the energies' moved an energy of adsorption by up to 0.03 eV (1.5%), a wider cell (where the site was the same) by 0.010 eV (0.6%), and more held layers by 0.06 eV (3.7%), where the percentages are of those energies' mean size.", "method": "Plane-wave PAW DFT in our DFT code. rev-vdW-DF2 made the structures and vibrations, from starts that learned potentials proposed, and r²SCAN+rVV10, optB88-vdW and RPBE are single points on those structures. optB88-vdW is close kin to rev-vdW-DF2, so their agreement shows little, and RPBE has no dispersion, so it binds large fragments too weakly. A star marks what is adsorbed. Each fragment is alone in its cell on a clean face, where a film that grows is crowded and rough. Energies are electronic, with no zero-point energy unless they say so. The slab is Mo84, with its lowest 42 atoms held, in a cell of 1.20 nm² by 25 Å, with a dipole correction. Its k-mesh is 2×2 shifted for structures and 3×3 shifted for energies, which are extrapolated from a Gaussian smearing of 0.2 eV. Each energy had a search for lower electronic states. rev-vdW-DF2's also tested for a magnet, and the other methods have spin only where it found one. Wavenumbers are with the slab held still, so by the reduced mass the stretch of a bond to one of its atoms is too low, by up to about half where that atom is much the lighter. Reactants and products are each at their lowest found, and apart, from runs that aren't among those timed here. For a metal complex that any cycle doses, a whole silane, H2, O2, O3 and N2O, that is only among the forms in which it lands from the gas. Atoms count as bonded within 1.22 times the sum of their covalent radii plus 0.1 Å, and hollows of different stacking aren't told apart.", "search": "The learned potential PET-MAD began 36 scans and 80 guesses with the bonds half made, and refined the lowest. Another learned potential climbed from 32 copies of the lowest tops. A second search began from a low pose of SiH4* that DFT had relaxed. DFT tried 1 of the lowest paths, and a lower one may exist. Moves between sites and conformers are taken to be faster than the step. One calculator jumped between all these structures, which is the likely cause of any warning on its trajectory's energy.", "known_errors": ["Against 15 barriers of small molecules on Ru, Rh, Ir and NiAl, derived from measurements (three are those of functionals that match molecular beams, one of them RPBE), the mean absolute error was 0.41 eV (46% of the mean size) in rev-vdW-DF2, 0.50 (55%) in r²SCAN+rVV10, 0.35 (39%) in optB88-vdW and 0.16 (18%) in RPBE. On average rev-vdW-DF2 put the 7 from the gas 0.56 eV (77%) too low, the 5 splittings on the surface 0.29 eV (31%) too low and the 3 recombinations 0.28 eV (22%) too high. In rev-vdW-DF2, 29 differences between them of over 0.2 eV (0.87 on average) were 58% off, and 86% had the right sign. So rev-vdW-DF2 missed our pass mark (0.2 eV and 25%, with differences under 50% off and 85% right in sign). RPBE met it. Trends between faces are barely tested. No measured case had a halogen, a precursor or a large ligand, or was on Mo or a silicide.", "A random 162 steps were searched again on PET-MAD alone, about three times as hard and from another seed. In rev-vdW-DF2 its top was over 0.1 eV lower (about 14% of a typical barrier) in 24, and that much higher in 11. Only 10 of the lower ones were converged saddles that lead to the products, and those were at most 0.5 eV lower.", "As a test of the program alone, VASP made r²SCAN+rVV10 single points on the same structures for 1099 steps of smaller fragments without spin. Its barriers differed from our DFT code's by a mean 0.004 eV (0.6% of their mean size), and by at most 0.03."], "outcome": "On the lowest proposed path DFT couldn't converge this step's saddle, so the barrier is only an estimate, which may be too high or too low. The top is no stationary point: DFT relaxed it with its reacting coordinates held where PET-MAD's path was highest, and with springs on any other bond within the adsorbate that was about to part. ", "reaction_energy_eV": {"rev-vdW-DF2": -1.14, "r²SCAN+rVV10": -1.47, "optB88-vdW": -0.83, "RPBE": -0.96, "range": "0.64 eV, 58% of their mean size (0.64 eV without RPBE)", "signs": "agree"}, "in_rev-vdW-DF2": {"apart": {"SiH4*": "Si to 1 Mo; H to 1 Mo (×2)", "F*": "F to 1 Mo", "HF*": "F to 1 Mo", "SiH3*": "Si to 7 Mo; H to 1 Mo (×3)"}, "at_the_top": {"bonds_to_the_slab_Å": {"Si1–Mo(s)": [2.46, 2.71, 2.77], "H3–Mo(s)": [2.0], "H4–Mo(s)": [1.97, 2.07], "H5–Mo(s)": [1.99], "F6–Mo(s)": [2.12, 2.48]}, "own_bonds_Å": {"Si1–H2": 1.5, "Si1–H3": 1.62, "Si1–H5": 1.6}, "bader_charge_e": -1.19, "bader_charges_e": {"Si1": 1.43, "H2": -0.64, "H3": -0.62, "H4": -0.04, "H5": -0.62, "F6": -0.7}, "work_function_eV": {"clean": 4.27, "with_it": 4.48}, "d_band_centre_of_the_bonded_atoms_when_clean_eV": -0.14, "largest_move_of_a_slab_atom_Å": 0.12, "wavenumbers_cm-1": "613i 348i 94 124 199 208 302 399 443 483 637 675 979 1066 1159 1487 1538 2098"}}, "notes": ["In rev-vdW-DF2, r²SCAN+rVV10, optB88-vdW, RPBE the top lies below the reactants or the products, so the barrier is only the rise to the higher of those."], "run_times": ["a search for a fragment's poses with the learned potential PET-MAD (89 atoms): 348 s on 16 vCPUs (Intel Xeon).", "a search for a step's saddles with the learned potential PET-MAD, 2 runs (90 atoms): 1,640 to 2,406 s each on 16 vCPUs (AMD EPYC, Intel Xeon).", "rev-vdW-DF2 search for a saddle and its ends in our DFT code, with the learned potential PET-MAD choosing the steps, 2 runs (90 atoms): 1,101 to 5,005 s each on 16 vCPUs (AMD EPYC, Intel Xeon).", "rev-vdW-DF2 relaxation of a slab in our DFT code (84 atoms): 71 s on 16 vCPUs (Intel Xeon).", "rev-vdW-DF2 single point on a slab in our DFT code, with a search for lower electronic states, 3 runs (84 to 90 atoms): 55 to 929 s each on 16 vCPUs (AMD EPYC, Intel Xeon).", "r²SCAN+rVV10 single point on a slab in our DFT code, with a search for lower electronic states, 2 runs (84 to 90 atoms): 183 to 356 s each on 16 vCPUs (AMD EPYC, Intel Xeon).", "optB88-vdW single point on a slab in our DFT code, with a search for lower electronic states, 2 runs (84 to 90 atoms): 76 to 81 s each on 16 vCPUs (AMD EPYC, Intel Xeon).", "RPBE single point on a slab in our DFT code, with a search for lower electronic states, 2 runs (84 to 90 atoms): 168 to 181 s each on 16 vCPUs (Intel Xeon).", "searches for saddles and their ends with a learned potential, and not DFT (90 atoms): 27 s on one shared H100.", "rev-vdW-DF2 force constants of an adsorbate by finite differences in our DFT code (90 atoms): 848 s on 16 vCPUs (AMD EPYC)."]}